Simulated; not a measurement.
{"formula": "RbPtPb", "space_group": "C2/m", "property": "plasma frequency and Fermi velocity", "method": {"name": "r²SCAN", "program": "The DFT code and BoltzTraP2 26.3.1", "known_error": "In our tests on 28 metals, its plasma frequencies missed the measured ones by 13% in the median and were mostly too high, most of all in the magnets Fe and FeSn, at 1.7 and 2.6 times the measured."}, "notes": ["BoltzTraP2 interpolated the bands from 768 irreducible k-points. The sums over the Fermi surface are at 300 K, without spin–orbit coupling. The plasma frequency is Drude's, unscreened. All electrons are taken to have one mean free path λ, which isn't calculated. Correlations that make electrons heavier are left out."], "structure": {"cell": {"a": 12.888, "b": 4.575, "c": 6.637, "beta": 98.51}, "sites": [["Rb", "4i", 0.129, 0, 0.3598], ["Pt", "4i", 0.2065, 0, 0.9102], ["Pb", "4i", 0.4069, 0, 0.1497]], "relaxed_in": "r²SCAN", "starting_structure": "a calculated one from the Alexandria database"}, "values": {"plasma_frequency_eV": 3.34, "rms_fermi_velocity_1e5_m_per_s": 7.05, "resistivity_times_mean_free_path_1e-16_ohm_m2": 33.5, "lowest_plasma_frequency_eV": 1.08, "highest_plasma_frequency_eV": 5.38, "resistivity_times_mean_free_path_along_best_axis_1e-16_ohm_m2": 13.8, "resistivity_times_mean_free_path_along_worst_axis_1e-16_ohm_m2": 194}, "ground_state": {"method": "r²SCAN", "program": "dft", "energy_above_hull_meV_per_atom": 26, "magnetic_order": "none"}, "notes_on_the_results": {"notes": ["The plasma frequency is 5.38 eV along b, 1.85 at 3° from the normal to the bc plane and 1.08 at 3° from c, with a root mean square of 3.34. On their own k-mesh, these sums have 0.28 states per eV and atom at the Fermi level.", "The resistivity times λ is 13.8 × 10⁻¹⁶ Ω m² along b, 82.2 at 5° from the normal to the bc plane and 194 at 5° from c, with a harmonic mean of 33.5.", "The remaining notes are on the crystal's structure and ground state.", "The crystal lies 26 meV per atom above another structure of this formula, one built by analogy with a form of RbInPb, in space group P2_1/m."]}, "run_times": {"this_property": ["r²SCAN single point with band energies (6 atoms, 240 k-points, bands at 102 k-points): 28 s on 4 vCPUs (Intel Xeon).", "r²SCAN single point with band energies, 4 runs (6 atoms, 240 k-points): from 12 s (bands at 300 k-points) to 26 s (bands at 320 k-points) on 16 vCPUs (Intel Xeon), summing to 80 s.", "BoltzTraP2, band interpolation and Boltzmann transport, 3 runs (6 atoms, 4 bands): from 4 s (102 irreducible k-points) to 5 s (768 irreducible k-points) on 4 vCPUs (Intel Xeon), summing to 14 s.", "Together these used 24 vCPU-minutes."]}}